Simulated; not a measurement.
{"series": "The step along [010] on Rh(100)", "what_changes": "the terraces' width", "about": "These values are gathered from the members' own records, and the series may have further members that aren't given here. A pair of members is compared in the methods that have both. The methods disagree on it if two put it in opposite orders, each by more than any stated margin, and it's otherwise too close to tell if one is within that margin. Signs are counted likewise. A percentage is null where the mean size is within the margin. Agreement between methods doesn't show that they're right.", "quantities": [{"quantity": "the step's energy, in meV/Å", "methods_and_checks": ["Single points in VASP on PBEsol's structures, each stretched to the method's own bulk lattice, at 0 K and with no reconstruction. The slabs are about 18 Å thick, with 0.3 eV of smearing. The method missed our check against 13 measured step energies: r²SCAN+rVV10 was within 20% on Cu, Ag, Pt and Pb, but far off on TiN(111) and Nb(110). Its dipoles were 28% and 76% under two measured ones."], "members": [{"member": "5.7 Å, on (301)", "r²SCAN+rVV10": 120.2, "PBEsol": 127.9, "RPBE": 93.3, "LDA": 137.5}, {"member": "7.5 Å, on (401)", "r²SCAN+rVV10": 116.9, "PBEsol": 123.8, "RPBE": 90.3, "LDA": 132.4}, {"member": "9.4 Å, on (501)", "r²SCAN+rVV10": 118.4, "PBEsol": 124.9, "RPBE": 91.8, "LDA": 134.3}, {"member": "13.2 Å, on (701)", "note": "In r²SCAN+rVV10, spin lowers the thinner slab by 4 meV for each period of step, so that method's values, which are without spin, aren't of its lowest state. The other methods weren't tried with spin.", "r²SCAN+rVV10": 119.1, "PBEsol": 125.6, "RPBE": 91.9, "LDA": 135.1}], "agreement": {"margin": 3.0, "all methods": {"on_each_member's_sign": {"agree": 4, "disagree": 0}, "on_each_pair's_order": {"agree": 0, "disagree": 0, "too_close_to_tell": 6}}, "PBEsol against r²SCAN+rVV10": {"on_each_member's_sign": {"agree": 4, "disagree": 0}, "on_each_pair's_order": {"agree": 1, "disagree": 0, "too_close_to_tell": 5}, "mean_difference": 6.9, "mean_absolute_difference_as_percent_of_the_mean_size": 5.8, "mean_absolute_difference_in_changes_between_members_as_percent_of_their_mean_size": null}, "RPBE against r²SCAN+rVV10": {"on_each_member's_sign": {"agree": 4, "disagree": 0}, "on_each_pair's_order": {"agree": 0, "disagree": 0, "too_close_to_tell": 6}, "mean_difference": -26.8, "mean_absolute_difference_as_percent_of_the_mean_size": 22.6, "mean_absolute_difference_in_changes_between_members_as_percent_of_their_mean_size": null}, "LDA against r²SCAN+rVV10": {"on_each_member's_sign": {"agree": 4, "disagree": 0}, "on_each_pair's_order": {"agree": 1, "disagree": 0, "too_close_to_tell": 5}, "mean_difference": 16.2, "mean_absolute_difference_as_percent_of_the_mean_size": 13.6, "mean_absolute_difference_in_changes_between_members_as_percent_of_their_mean_size": null}}}, {"quantity": "the step's dipole, in debye for each period", "methods_and_checks": ["Single points in VASP on PBEsol's structures, each stretched to the method's own bulk lattice, at 0 K and with no reconstruction. The slabs are about 18 Å thick, with 0.3 eV of smearing. The method missed our check against 13 measured step energies: r²SCAN+rVV10 was within 20% on Cu, Ag, Pt and Pb, but far off on TiN(111) and Nb(110). Its dipoles were 28% and 76% under two measured ones."], "members": [{"member": "5.7 Å, on (301)", "r²SCAN+rVV10": 0.248, "PBEsol": 0.235, "RPBE": 0.222, "LDA": 0.23}, {"member": "7.5 Å, on (401)", "r²SCAN+rVV10": 0.24, "PBEsol": 0.228, "RPBE": 0.214, "LDA": 0.222}, {"member": "9.4 Å, on (501)", "r²SCAN+rVV10": 0.241, "PBEsol": 0.23, "RPBE": 0.215, "LDA": 0.225}, {"member": "13.2 Å, on (701)", "note": "In r²SCAN+rVV10, spin lowers the thinner slab by 4 meV for each period of step, so that method's values, which are without spin, aren't of its lowest state. The other methods weren't tried with spin.", "r²SCAN+rVV10": 0.252, "PBEsol": 0.239, "RPBE": 0.223, "LDA": 0.234}], "agreement": {"margin": 0.02, "all methods": {"on_each_member's_sign": {"agree": 4, "disagree": 0}, "on_each_pair's_order": {"agree": 0, "disagree": 0, "too_close_to_tell": 6}}, "PBEsol against r²SCAN+rVV10": {"on_each_member's_sign": {"agree": 4, "disagree": 0}, "on_each_pair's_order": {"agree": 0, "disagree": 0, "too_close_to_tell": 6}, "mean_difference": -0.0122, "mean_absolute_difference_as_percent_of_the_mean_size": 5.0, "mean_absolute_difference_in_changes_between_members_as_percent_of_their_mean_size": null}, "RPBE against r²SCAN+rVV10": {"on_each_member's_sign": {"agree": 4, "disagree": 0}, "on_each_pair's_order": {"agree": 0, "disagree": 0, "too_close_to_tell": 6}, "mean_difference": -0.0267, "mean_absolute_difference_as_percent_of_the_mean_size": 10.9, "mean_absolute_difference_in_changes_between_members_as_percent_of_their_mean_size": null}, "LDA against r²SCAN+rVV10": {"on_each_member's_sign": {"agree": 4, "disagree": 0}, "on_each_pair's_order": {"agree": 0, "disagree": 0, "too_close_to_tell": 6}, "mean_difference": -0.0175, "mean_absolute_difference_as_percent_of_the_mean_size": 7.1, "mean_absolute_difference_in_changes_between_members_as_percent_of_their_mean_size": null}}}]}